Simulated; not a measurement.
{"formula": "Nb6MnRh", "space_group": "Pm-3", "property": "surface energy and work function", "of": {"face": "(1 0 0)", "terminations": ["half a plane of Nb, with Nb2Mn at 1.29 Å beneath it as cut", "half a plane of Nb, with Nb2Rh at 1.29 Å beneath it as cut"]}, "method": {"name": "r²SCAN on a slab", "program": "dft", "known_error": "In our r²SCAN tests on four faces of Fe and Ni, work functions were 0.25 to 1.0 eV too low, and Fe's mean surface energy matched measurement; other magnets' are untested."}, "notes": ["The slab was started in the crystal's magnetic order, and no other was tried at the face.", "The surface stress is rough: in our test on one face of a metal, it went from 0.8 to 1.9 N/m with the mesh and the thickness.", "The moments are sizes, for each element's outermost atoms, however deep those lie. Each is within a sphere whose radius is about 0.4 of its atom's shortest bond, so a change in that bond at the face changes the value by that alone.", "The cut leaves half of one plane on each side, and a face that ends in a whole plane can have very different values.", "The cut breaks 33.9 Nb–Nb (2.57 to 3.16 Å), 11.3 Nb–Mn (2.88 Å) and 11.3 Nb–Rh (2.88 Å) bonds per nm², for the two new faces together.", "The slab's two sides differ, so its energy and stress are their means, and any pair of numbers is in the order of the terminations.", "The slab is bare and stoichiometric. A learned potential (PET-OMat) chose its cut and starting positions, from which r²SCAN relaxed it, with its middle held. A reconstruction may have been missed, and no other thickness was tried.", "The remaining notes are on the crystal's structure and ground state.", "r²SCAN can give a metal moments that are too large, or that the real one lacks, and can choose the wrong order."], "values": {"mean_surface_energy_J_per_m2": 2.56, "work_function_eV": [3.98, 4.05], "mean_tensile_surface_stress_averaged_over_directions_N_per_m": 2.3, "outer_atoms_move_out_from_slab_middle_A": [{"Nb": -0.12}, {"Nb": -0.15}], "moment_within_spheres_of_topmost_atoms_μB": [{"Mn": {"least": 3.57, "greatest": 3.98}}, {"Mn": 3.25}], "their_moment_within_spheres_in_the_crystal_μB": [{"Mn": 3.31}, {"Mn": 3.31}]}, "structure": {"cell": {"a": 5.153}, "sites": [["Nb", "6f", 0.2506, 0, 0.5], ["Mn", "1a", 0, 0, 0], ["Rh", "1b", 0.5, 0.5, 0.5]], "relaxed_in": "r²SCAN", "starting_structure": "a calculated one, made by putting other elements into a structure from the Materials Project or the Crystallography Open Database and relaxing it with the learned potential PET-OMat", "slab": {"atoms": 64, "thickness_A": 10.3, "surface_cell": {"a": 7.29, "b": 14.57, "gamma": 90.0}}}, "ground_state": {"method": "r²SCAN", "program": "dft", "energy_above_hull_meV_per_atom": 4, "magnetic_order": "antiferromagnetic"}, "notes_on_the_results": {"notes": ["Another cut of this face gives 2.55 J/m², as the mean of its two sides."]}, "run_times": {"this_property": ["The learned potential PET-OMat, first guess at the structure, which DFT may not use (16 atoms): 10 s on 4 vCPUs (AMD EPYC).", "The learned potential PET-OMat, screening and relaxations of candidate slabs, 4 runs (at most 96 atoms): from 41 s (1 face) to 3.9 min (7 faces) on 16 vCPUs, summing to 6.4 min.", "r²SCAN relaxation in a fixed cell, 5 runs (spin-polarised, cell with vacuum): from 7.1 min (48 atoms, 20 k-points, 8 steps) to 31 min (48 atoms, 20 k-points, 20 steps) on 16 vCPUs (Intel Xeon), summing to 73 min.", "r²SCAN single point, 9 runs (spin-polarised): from 96 s (16 atoms, 832 k-points) to 21 min (64 atoms, 32 k-points, cell with vacuum) on 16 vCPUs (Intel Xeon), summing to 81 min.", "Together these used 43 vCPU-hours.", "These runs were for 5 cuts of its faces together."]}}